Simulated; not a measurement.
{"property": "core-level binding energies and their shifts (XPS)", "surface": "hydroxylated β-Ga₂O₃(010), with 5.8 terminal OH and 5.8 bridging OH per nm²", "species": "O (oxygen atom), after a reaction on the surface. It has become HO2 (with OH from the slab, bonded to the surface's Ga). Within the slab 1 Ga–O bond opened.", "structure_from": "r²SCAN+rVV10 in our DFT code relaxed it, after a search with a learned potential. That search was for the whole adsorbate and met this product on the way, so other products may lie lower, and the barrier to it wasn't calculated. In that functional it lies at -1.93 eV from the clean slab and the free adsorbate.", "series": ["Core levels of the products of the adsorption of single atoms on hydroxylated β-Ga₂O₃(010), with 5.8 terminal OH and 5.8 bridging OH per nm², changing the element", "Core levels of the products of the adsorption of OHx on hydroxylated β-Ga₂O₃(010), with 5.8 terminal OH and 5.8 bridging OH per nm², changing the number of H", "Core levels of the products of the adsorption of O on hydroxylated crystalline oxides, changing the oxide", "Core levels of the products of the adsorption of O on β-Ga₂O₃(010), changing how the surface is ended"], "slab": "The slab was cut from the bulk crystal, with 6 planes, of which the lowest 2 are held. Water was split on it, at places that were sought with the learned potential PET-MAD and ranked in r²SCAN+rVV10. Its back has the same ending, which is held too. Here its cell has 32 H, 89 O and 48 Ga in all, on 1.37 nm², which makes 0.73 of the added species per nm². The clean face is metastable, as a rearranged form of a slab of 168 atoms lies about 0.9 eV lower in r²SCAN+rVV10.", "definition": "A binding energy is the energy that takes one electron out of that atom's core shell, with the other electrons relaxed and the nuclei held, as in the main line of an X-ray photoelectron spectrum (XPS). It counts from the clean face's vacuum level, with the substrate's own lines held where they are on the clean face, as spectra are aligned in practice. A measured spectrum counts from the sample's Fermi level, and so lies several eV lower, so it's the distances between the lines here, the substrate's included, that compare with one. A shift is this line less the other, so that a positive one is a higher binding energy. Its initial-state part is the change in the depth of the shell's Kohn–Sham level without a hole, and its final-state part is the rest, which is negative where the hole is better screened. Satellites, multiplets and vibrations are left out.", "method": "Plane-wave PAW DFT in VASP 6.6.1, in r²SCAN, HSE06 and PBEsol, all on that one structure, with a cutoff of 450 eV, real-space projectors, Gaussian smearing of 0.05 eV, the Γ point, and the Coulomb kernel cut off across the vacuum. The PAW files are H, O and Ga_d. Each energy is the difference of two self-consistent total energies, with and without the hole (ΔSCF). The hole is spherical and has no spin, and the rest of the core is frozen. The runs have no spin. The electron leaves the slab. Our own classical correction turns the thin slab, with a hole in every cell, into a thick solid with one hole. It treats the hole as a charge in a layered dielectric (after Komsa and Pasquarello, Phys. Rev. Lett. 110, 095505, 2013), whose permittivity is the slab's own answer to a field in r²SCAN. With a hole the bands' fillings are held, with few or no empty bands, so VASP's warnings of too few bands and of their order are expected. The energy is minimised until a step gains under 3 meV, or for at most 16 steps (twice, if those still gain over 30), in PBEsol from the ground state's orbitals, and then in each other functional from the last one's. That aims at the state which grows out of the ground state, though where the hole pulls an empty level down, electrons can drift into it. Charges are Bader's, from critic2, and count the hole's own. They're only a rough guide to a shift, since a hole makes its atom's basin swell, and the border between two atoms of one element moves easily. So a species' gain of Bader electrons overstates what the hole draws from the slab, most of all where its atom is bonded to the surface. A bond here is a distance within about 0.4 Å of the sum of two covalent radii.", "scale": "The calculation gives only differences, so each functional is made to match one measured line of each element, which no shift depends on: O 1s at 539.9 eV in H2O gas (as given by Ozaki et al., 2016); Ga 2p3/2 at 1116.4 eV from the Fermi level in gallium (as given by the X-Ray Data Booklet), with HSE06 made to match r²SCAN on GaMe3 gas instead. ", "known_errors": "Our lab check was on OH, water and small molecules on oxides, half of them on TiO₂. r²SCAN missed 14 measured shifts between two lines of one element in one sample by 0.30 eV on average, or 11% of their mean size (HSE06 by 0.31 eV and PBEsol by 0.29 eV), and by 1.1 at most, and had the right sign in 14 of the 14 of 0.2 eV or more. It missed 4 distances between lines of unlike elements by 0.34 eV on average, or 0.16% (HSE06 by 0.26 eV and PBEsol by 0.53 eV), and by 0.5 at most. That met our own marks. It had no case like this one, with such a species on this sort of substrate, so these values' errors may be larger. The scale of Ga is set in a metallic crystal, and carries over to other materials less well. On such scales r²SCAN's binding energies of gases were off from measurements by -0.1 to +0.1 eV for Sn, -1.2 to -0.3 eV for Ti, -1.1 to -0.3 eV for Cr, +0.3 to +0.4 eV for Fe and +0.2 to +0.9 eV for Co (at most 0.3%), and no other element was tested. A distance between such a line and another element's has that error too, and shifts between like compounds should be surer. On the molecules by which we chose the PAW files, r²SCAN's shifts differed on average from those of all-electron PySCF, whose whole core relaxes, by 0.03 eV for O (2%; 8 molecules; 0.05 eV in the final-state part alone) and 0.04 eV for Ga (2%; 4 molecules; 0.29 eV in the final-state part alone). In tests on a few insulators and semiconductors, a line moved by 0.03 eV on average and 0.16 at most with the holes twice as far apart, at the same coverage (21 holes, in PBEsol); by 0.03 eV on average and 0.10 at most with a thicker slab (9 holes, in PBEsol); by 0.01 eV on average and 0.08 at most with a finer k-mesh (15 holes, in PBEsol); by 0.03 eV on average and 0.13 at most with a cutoff of 600 eV and exact projectors (9 holes, in r²SCAN). Between our thin slabs of one compound, the distance of the substrate's own lines from each other varies by up to about 0.4 eV (0.7 in SrTiO₃). No shift of a surface species from a free molecule was checked against measurements, and such a one also has the error of the face's vacuum level. The lines are for this coverage, and include the field of the species in the other cells. In three PBEsol tests outside metals, a quarter of the coverage moved a line by 0.14 to 0.37 eV, or 14 to 27% of the species' change to the vacuum level. A line also depends on its structure: bonds 0.02 Å shorter moved one molecule's Hf 4f by 0.22 eV.", "substrate": {"about": "Its own lines are of a hole on one atom near the clean slab's middle, which is only 6 Å under its outermost atoms, moved by their initial-state shifts to the mean of that element's atoms there.", "binding_energy_eV": {"Ga 2p3/2": {"r²SCAN": 1122.49, "HSE06": 1122.66, "PBEsol": 1122.23}, "O 1s": {"r²SCAN": 535.74, "HSE06": 535.76, "PBEsol": 535.77}}, "standard_deviation_of_those_atoms'_levels_in_r²SCAN_eV": {"Ga": 0.1, "O": 0.19}, "electronic_permittivity_in_the_slab's_middle_in_r²SCAN": 3.7, "change_of_the_vacuum_level_from_the_clean_face's_in_r²SCAN_eV": 0.0}, "lines": [{"line": "O 1s", "atom": "O1", "which_is": "O, bonded to O and Ga of the surface", "atoms_like_it_with_itself": 1, "bond_lengths_ang": {"surface O": [1.46], "surface Ga": [1.88]}, "hydrogen_bonds": ["accepted from O, 1.98 Å from the H"], "height_over_the_clean_face's_outermost_heavy_atom_ang": -0.3, "doubt": "Its energy was slow to settle, probably as electrons drifted into a level that the hole pulls down. So every functional's value may include some or all of that transfer, and a measured line may be split, or lie higher. ", "binding_energy_eV": {"r²SCAN": 537.42, "HSE06": 537.52, "PBEsol": 537.44}, "shifts": [{"from": "the substrate's own line", "eV": {"r²SCAN": 1.68, "HSE06": 1.77, "PBEsol": 1.67}, "initial-state_part_in_r²SCAN_eV": 1.05, "final-state_part_in_r²SCAN_eV": 0.63}, {"from": "free H2O's O bonded to 2 H", "eV": {"r²SCAN": -2.48, "HSE06": -2.38, "PBEsol": -2.46}, "initial-state_part_in_r²SCAN_eV": 0.91, "final-state_part_in_r²SCAN_eV": -3.39}], "in_r²SCAN": {"bader_charge_without_and_with_the_hole_e": [-0.63, -0.32], "species'_gain_of_bader_electrons_with_the_hole": 0.69, "correction_for_the_hole's_images_already_included_eV": 2.46}}, {"line": "Ga 2p3/2", "atom": "Ga2", "which_is": "surface Ga bonded to 4 O, and to O of the species", "atoms_like_it_with_itself": 1, "bond_lengths_ang": {"O": [1.87, 1.89, 1.95, 2.02], "species O": [1.88]}, "height_over_the_clean_face's_outermost_heavy_atom_ang": -1.9, "binding_energy_eV": {"r²SCAN": 1122.58, "HSE06": 1122.77, "PBEsol": 1122.32}, "shifts": [{"from": "the substrate's own line", "eV": {"r²SCAN": 0.09, "HSE06": 0.11, "PBEsol": 0.09}, "initial-state_part_in_r²SCAN_eV": -0.01, "final-state_part_in_r²SCAN_eV": 0.1}], "in_r²SCAN": {"bader_charge_without_and_with_the_hole_e": [1.94, 2.32], "correction_for_the_hole's_images_already_included_eV": 2.3}}, {"line": "O 1s", "atom": "O3", "which_is": "surface O bonded to H, and to O of the species", "atoms_like_it_with_itself": 1, "bond_lengths_ang": {"H": [0.97], "species O": [1.46]}, "height_over_the_clean_face's_outermost_heavy_atom_ang": 0.2, "doubt": "Its energy was slow to settle, probably as electrons drifted into a level that the hole pulls down. So every functional's value may include some or all of that transfer, and a measured line may be split, or lie higher. ", "binding_energy_eV": {"r²SCAN": 538.84, "HSE06": 538.91, "PBEsol": 538.83}, "shifts": [{"from": "the substrate's own line", "eV": {"r²SCAN": 3.1, "HSE06": 3.15, "PBEsol": 3.06}, "initial-state_part_in_r²SCAN_eV": 1.96, "final-state_part_in_r²SCAN_eV": 1.14}], "in_r²SCAN": {"bader_charge_without_and_with_the_hole_e": [-0.68, -0.43], "correction_for_the_hole's_images_already_included_eV": 2.5}}], "agreement_of_the_functionals": {"shifts_whose_sign_they_agree_on": 3, "shifts_whose_sign_they_disagree_on": 0, "other_shifts_within_0.1_eV_of_zero_in_one_or_more": 1, "their_mean_span": "0.08 eV, or 4% of the shifts' mean size"}, "clean_face's_top_atoms'_binding_energies_in_r²SCAN_eV": ["O bonded to H and Ga, 0.2 Å deep: 536.30", "O bonded to H and Ga, 0.6 Å deep: 536.90", "Ga bonded to 4 O, 1.6 Å deep: 1122.52", "O bonded to H and 2 Ga, 1.7 Å deep: 536.92", "Ga bonded to 5 O, 1.9 Å deep: 1122.60", "Ga bonded to 6 O, 3.2 Å deep: 1122.49", "O bonded to 3 Ga, 1.9 Å deep: 535.66", "O bonded to 4 Ga, 3.3 Å deep: 535.92", "Ga bonded to 4 O, 3.4 Å deep: 1122.70"], "structure": {"about": "In Å, with z along the outward normal. The atoms with lines are numbered, and the rest of the species and the slab's nearest atoms follow.", "cell_ang": [[11.595, 0.0, 0.0], [-2.913, 11.854, 0.0], [0.0, 0.0, 23.0]], "atoms": ["O1 0.00 0.00 0.00", "Ga2 -0.96 -0.21 -1.60", "O3 0.41 -1.29 0.55", "H -0.21 -1.38 1.29", "O 0.17 -0.22 -3.10", "O -1.31 -2.06 -1.52", "O -1.23 1.71 -1.47", "H 1.33 1.28 -0.72", "O -2.47 -0.30 -2.95", "H 2.24 -2.10 -0.67", "H -0.73 2.21 -0.76", "Ga 0.15 -3.12 -1.25", "O 1.78 -2.19 -1.51", "O 1.78 1.71 -1.48", "Ga -1.11 -0.17 -4.56", "O 0.39 -4.25 0.16", "Ga -2.68 -2.33 -2.87", "Ga 1.77 0.64 -3.00", "H -0.49 -4.41 0.55", "Ga -1.29 2.77 -2.99", "O 0.37 3.33 -0.09", "O -1.32 -2.15 -4.47", "H -4.13 -1.47 -0.90", "Ga -4.02 0.69 -3.04", "O -1.28 1.75 -4.53"]}, "run_times": ["the ground state of a slab in VASP, in PBEsol and then r²SCAN and then HSE06, with its answer to a field (169 atoms): 5,471 s on 16 vCPUs (AMD EPYC).", "a core hole of a slab in VASP, in PBEsol and then r²SCAN and then HSE06, 3 runs (169 atoms): 2,112 to 5,268 s each on 16 vCPUs (AMD EPYC, Intel Xeon)."]}